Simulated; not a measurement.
{"formula": "Sb3O4F", "space_group": "Cc", "property": "one free layer's structure and bands, and the energy to peel it off the crystal", "method": {"name": "r²SCAN+rVV10", "program": "dft", "known_error": "In our tests its exfoliation energies lay within the wide scatter of measurements for three crystals and 35% under the one measurement for a fourth, the gaps of 11 monolayers were on average a fifth narrower than tunnelling spectra give on a substrate (which itself narrows them), and the ionisation energies of three dichalcogenides were within 0.15 eV of the usual values on a substrate, so that with the narrow gaps their affinities came out 0.4 to 0.6 eV too large, while wide-gap BN's ionisation energy was 1.5 eV too small."}, "notes": ["A layer's two faces differ, and the crystal's layers all point one way, so the free layer's energy includes that of the field across it, which the crystal lacks.", "X lies along the layer's a, and Y along its b.", "The layer is polar, so its ionisation energies and affinities are for its lower face and then its upper one, by the heights in its structure.", "The layer's values leave out spin–orbit coupling, which can narrow a gap by several tenths of an eV, and move its edges, where they have Sb states.", "The layer was relaxed with about 14 Å of vacuum between its images, keeping its symmetry, and wasn't tested for distortions or unstable vibrations. Its cell is converged to about 0.3% by its stress, with any steps made between relaxations in fixed cells.", "The space group and the ground state are the bulk crystal's, as are the sizes of the errors in the later notes, though their warnings about the method hold for the layer too.", "The remaining notes are on the crystal's structure and ground state.", "The gap in r²SCAN+rVV10 is typically 20 to 30% too narrow, by our tests."], "caution": "Some of these results are doubtful; see the notes after them.", "values": {"exfoliation_energy_meV_per_Å2": 26.3, "exfoliation_energy_meV_per_atom": 45, "exfoliation_energy_without_relaxing_the_layer_meV_per_Å2": 41.1, "exfoliation_energy_from_a_better_stacking_meV_per_Å2": 34.0, "layer_band_gap_eV": 2.61, "layer_gap_is_direct": false, "layer_least_direct_gap_eV": 2.75, "layer_valence_top_at": "X", "layer_conduction_bottom_at": "Γ", "layer_ionisation_energy_eV": [7.43, 4.83], "layer_electron_affinity_eV": [4.81, 2.22], "layer_step_in_vacuum_level_eV": 2.59, "layer_magnetic_order": "none", "layer_thickness_between_outermost_nuclei_Å": 7.31, "layer_strain_when_freed_percent": {"least": -0.3, "greatest": 0.7}, "layer_spacing_in_the_crystal_Å": 9.99, "shortest_contact_between_layers_Å": 3.23}, "structure": {"free_layer": {"layer_group_in_its_standard_setting": "pb11", "cell": {"a": 4.885, "b": 5.578, "gamma": 90.0}, "columns": ["element", "x", "y", "height_Å"], "atoms": [["Sb", 0.2021, 0.9302, -2.459], ["Sb", 0.7979, 0.4301, -2.459], ["Sb", 0.2981, 0.5925, 0.588], ["Sb", 0.7019, 0.0925, 0.588], ["Sb", 0.2509, 0.1379, 3.655], ["Sb", 0.7491, 0.6379, 3.655], ["O", 0.0609, 0.6377, -1.475], ["O", 0.9391, 0.1376, -1.475], ["O", 0.4435, 0.8823, -0.403], ["O", 0.5565, 0.3823, -0.403], ["O", 0.3715, 0.1825, 1.84], ["O", 0.6285, 0.6825, 1.84], ["O", 0.0922, 0.8163, 3.419], ["O", 0.9078, 0.3163, 3.419], ["F", 0.1093, 0.3399, -3.655], ["F", 0.8907, 0.8399, -3.655]], "relaxed_in": "r²SCAN+rVV10"}, "bulk_crystal": {"cell": {"a": 20.476, "b": 4.852, "c": 5.597, "beta": 102.66}, "sites": [["Sb", "4a", 0, 0.1992, 0], ["Sb", "4a", 0.1517, 0.2501, 0.6806], ["Sb", "4a", 0.3476, 0.2081, 0.7164], ["O", "4a", 0.0593, 0.1232, 0.6554], ["O", "4a", 0.134, 0.413, 0.3501], ["O", "4a", 0.3939, 0.0483, 0.4704], ["O", "4a", 0.4474, 0.4367, 0.7533], ["F", "4a", 0.2833, 0.1128, 0.1009]], "relaxed_in": "r²SCAN+rVV10", "starting_structure": "a calculated one from the Alexandria database"}}, "ground_state": {"method": "r²SCAN+rVV10", "program": "dft", "energy_above_hull_meV_per_atom": 30, "magnetic_order": "none"}, "notes_on_the_results": {"notes": ["By an estimate from runs of rigid layers, the crystal would gain 7.7 meV/Å² by sliding its layers to another stacking.", "Where the edges lie is less sure than the gap, since other valleys may come close.", "The layer's gap in HSE06 isn't given, since that is set up only for a layer with a gap of its own whose two faces' vacuum levels differ by under 0.5 eV.", "In the DFT code's r²SCAN+rVV10, with no dipole correction, the layer's gap is 2.69 eV with spin–orbit coupling and 2.71 eV without. Without the dipole correction, the field of the layer's images can move both these results, so neither can be set against the 2.61 eV that it has with that correction.", "The gap with spin–orbit coupling isn't given as a value, since its run lacks a dipole correction.", "The shortest contact between the crystal's layers is Sb–F, which may be partly a chemical bond, unlike those in the van der Waals crystals of our tests.", "The remaining notes are on the crystal's structure and ground state.", "Another structure of this formula, one from the Materials Project in space group P2/c, whose strongest bonds, judged by their lengths, form a three-dimensional network, lies 21 meV per atom below the crystal."]}, "run_times": {"this_property": ["r²SCAN+rVV10 single point, 17 runs (16 atoms): from 17 s (20 k-points, cell with vacuum) to 30 s (60 k-points) on 4 vCPUs (Intel Xeon), summing to 6.9 min.", "r²SCAN+rVV10 single point, 43 runs (16 atoms, 60 k-points): 6 to 11 s each on 16 vCPUs, summing to 5.8 min.", "r²SCAN+rVV10 relaxation in a fixed cell, 4 runs (16 atoms, 20 k-points, cell with vacuum): from 13 s (7 steps) to 18 s (9 steps) on 16 vCPUs (AMD EPYC), summing to 59 s.", "r²SCAN+rVV10 single point with band energies, 6 runs (16 atoms, cell with vacuum): from 10 s (16 k-points, bands at 20 k-points) to 19 s (20 k-points, bands at 63 k-points) on 16 vCPUs, summing to 86 s.", "r²SCAN+rVV10+SOC single point with band energies (16 atoms, 12 k-points, bands at 16 k-points, cell with vacuum): 27 s on 16 vCPUs (AMD EPYC).", "Together these used 2.8 vCPU-hours."]}}